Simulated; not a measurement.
{"formula": "Y3RhAg2", "space_group": "P-3m1", "property": "optical response and colour of a metal", "method": {"name": "r²SCAN", "program": "dft", "known_error": "In our tests on 21 metals, its reflectance near 633 nm missed the measured one by 4 percentage points in the median, but by 19 to 28 in copper, TiN and AuAl₂, and in an earlier test by 38 in VN."}, "notes": ["The spectrum is that of independent particles, without local fields or spin–orbit coupling. The free electrons' damping isn't calculated, but taken as 0.1 eV. The transitions between bands are smeared by 0.1 eV, and their lifetimes, which would smooth peaks and dips, are left out.", "A reflectance is a flat surface's at normal incidence, and the colour is that of its mirror reflection in daylight. They and ε are means over polarisations. The film is free-standing and has that mean ε, and the sunlight is AM1.5G. The sphere is far smaller than the wavelength, and a value for a range is a mean over photon energy.", "r²SCAN puts the filled d bands of Ag too high, so any transitions from them begin too low, in a true metal by some tenths of an eV.", "The lowest plasmon is taken as the first energy at which ε₁ rises through zero with an ε₂ under 2, or under 5 if that zero is sharp. The strongest peak of energy loss can lie far higher. Over 8 eV ε₁ often grazes zero, so the plasmon can be many eV wide, and another zero could have counted. Its energy hasn't been tested against measurement."], "caution": "The crystal's structure or ground state is in some doubt; see the notes after the results.", "structure": {"cell": {"a": 5.004, "c": 6.195}, "sites": [["Y", "1a", 0, 0, 0], ["Y", "2d", "1/3", "2/3", 0.3503], ["Rh", "1b", 0, 0, 0.5], ["Ag", "2d", "1/3", "2/3", 0.8459]], "relaxed_in": "r²SCAN", "starting_structure": "a calculated one from the Alexandria database"}, "values": {"unscreened_plasma_energy_of_free_electrons_eV": 5.08, "polarisation_of_plasmon_and_onset": "none, as they are those of the mean ε", "lowest_plasmon_eV": 11.71, "interband_onset_eV": null, "reflectance_percent": {"450 nm": 39, "550 nm": 40, "633 nm": 50, "650 nm": 54}, "permittivity_at_633_nm": {"ε1": -3.6, "ε2": 8.0}, "interband_ε2": {"0.5 eV": 48, "0.75 eV": 31, "1 eV": 23, "1.25 eV": 13, "1.5 eV": 9.7, "2 eV": 7.6, "3 eV": 8.2, "5 eV": 8.8}, "plasmonic_quality_−ε1/ε2_at_633_nm": 0.45, "colour_CIELAB": {"L*": 71, "a*": 5, "b*": 4, "C*": 7}, "sunlight_absorbed_by_an_opaque_piece_percent": 41, "daylight_through_a_10_nm_film_percent": 46, "width_of_hyperbolic_range_eV": 0.0, "absorption_of_a_small_sphere_in_water_um2_per_um3": {"400 to 700 nm": 27, "700 to 1350 nm": 8.0}, "mean_interband_ε2_from_800_to_2500_nm": 23}, "ground_state": {"method": "r²SCAN", "program": "dft", "energy_above_hull_meV_per_atom": 13, "magnetic_order": "none"}, "notes_on_the_results": {"notes": ["The mean ε₁ first rises through zero at 2.46 eV, but with an ε₂ of 8.5 that is too damped to count as a plasmon. The lowest zero that is sharp, or has little loss, is the plasmon at 11.71 eV.", "Up to 8 eV, the mean ε₂ of the transitions between bands has a local peak of 9.0 at 4.9 eV. It is already over 1 at 0.3 eV, the lowest energy that is looked at, so no onset is given. A clear window, in which it stays under 1 just above the plasmon, is looked for only where the plasmon lies under 5 eV.", "At 633 nm, depending on the polarisation, it reflects 48% across c and 54% along c, a contrast of 6 points.", "The absorption of a small sphere of it in water has no strong, clear peak between 0.5 and 5 eV. The sphere's plasmon needs ε₁ near −3.5 and a small ε₂.", "From 2.16 eV to 2.47 eV, ε₁ is negative for one polarisation and positive for another, and that is the widest of several such stretches. But to count as hyperbolic it has to be larger in size than ε₂ in both, and no such range is 0.05 eV wide. Within that stretch it comes nearest at 2.24 eV, where ε is 0.52 + 8.8i across c and −1.9 + 7.4i along c.", "The remaining notes are on the crystal's structure and ground state.", "Another structure of this formula, one built by analogy with a form of Y₃RhPd₂, in space group Cmmm, lies 7 meV per atom below the crystal."]}, "run_times": {"this_property": ["r²SCAN single point with independent-particle optics (6 atoms, 525 k-points, 104 bands, k·p interpolation between the k-points): 81 s on 4 vCPUs (Intel Xeon)."]}}